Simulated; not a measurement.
{"formula": "Sc2TiPt2In3", "space_group": "Amm2", "property": "plasma frequency and Fermi velocity", "method": {"name": "r²SCAN", "program": "The DFT code and BoltzTraP2 26.3.1", "known_error": "In our tests on 28 metals, its plasma frequencies missed the measured ones by 13% in the median and were mostly too high, most of all in the magnets Fe and FeSn, at 1.7 and 2.6 times the measured."}, "notes": ["BoltzTraP2 interpolated the bands from 232 irreducible k-points. The sums over the Fermi surface are at 300 K, without spin–orbit coupling. The plasma frequency is Drude's, unscreened. All electrons are taken to have one mean free path λ, which isn't calculated. Correlations that make electrons heavier are left out."], "structure": {"cell": {"a": 3.268, "b": 12.851, "c": 7.427}, "sites": [["Sc", "4d", 0, 0.2105, 0], ["Ti", "2a", 0, 0, 0.3689], ["Pt", "4e", 0.5, 0.1612, 0.2931], ["In", "2b", 0.5, 0, 0.0268], ["In", "4e", 0.5, 0.1157, 0.6732]], "relaxed_in": "r²SCAN", "starting_structure": "a calculated one from the Open Quantum Materials Database"}, "values": {"plasma_frequency_eV": 3.76, "rms_fermi_velocity_1e5_m_per_s": 4.96, "resistivity_times_mean_free_path_1e-16_ohm_m2": 18.2, "lowest_plasma_frequency_eV": 2.32, "highest_plasma_frequency_eV": 5.45, "resistivity_times_mean_free_path_along_best_axis_1e-16_ohm_m2": 9.64, "resistivity_times_mean_free_path_along_worst_axis_1e-16_ohm_m2": 41.5}, "ground_state": {"method": "r²SCAN", "program": "dft", "energy_above_hull_meV_per_atom": 7, "magnetic_order": "none"}, "notes_on_the_results": {"notes": ["The plasma frequency is 5.45 eV along a, 2.72 along b and 2.32 along c, with a root mean square of 3.76. On their own k-mesh, these sums have 0.43 states per eV and atom at the Fermi level.", "The resistivity times λ is 9.64 × 10⁻¹⁶ Ω m² along a, 26.7 along b and 41.5 along c, with a harmonic mean of 18.2."]}, "run_times": {"this_property": ["r²SCAN single point with band energies (8 atoms, 288 k-points, bands at 92 k-points): 22 s on 4 vCPUs (AMD EPYC).", "r²SCAN single point with band energies, 2 runs (8 atoms, 288 k-points): 13 s (bands at 232 k-points) and 21 s (bands at 320 k-points) on 16 vCPUs (AMD EPYC).", "BoltzTraP2, band interpolation and Boltzmann transport, 2 runs (8 atoms, 5 bands): 3 s (92 irreducible k-points) and 4 s (232 irreducible k-points) on 4 vCPUs (Intel Xeon).", "Together these used 11 vCPU-minutes."]}}